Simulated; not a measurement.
{"formula": "Ni2RuZn", "space_group": "P4/mmm", "property": "relaxed structure and formation energy", "method": {"name": "r²SCAN", "program": "dft", "known_error": "On magnetic metals in our tests, it missed measured formation enthalpies by 0.08 eV per atom and volumes by 2% on average. Its competing phases and elements may have used any of our builds. Put on one zero, their energies agreed within 0.13 meV per atom in nine of ten, but about one magnetic run in fifty ended in another state."}, "notes": ["A learned potential took the relaxation's first steps, and DFT finished it. No distortion of lower symmetry was looked for, except any that an order of spins or orbitals brings, so the crystal may be unstable against one.", "The hull is built from a list of measured and predicted phases of these elements, in the same method. Most of those were relaxed by a learned potential and then loosely by DFT, which in a few left the potential's cell as it was.", "In our tests the cohesive energies of 22 transition metals missed by 0.4 eV per atom on average, and a compound carries its elements' errors in proportion.", "The states at the Fermi level are averaged over about 0.1 eV.", "Our list of phases has no other structure of this formula, so none was compared.", "The calculation leaves out spin–orbit coupling, which is strong on Ru, and can change or remove the moments, and with them the order and any gap."], "caution": "Some of these results are doubtful; see the notes after them.", "structure": {"cell": {"a": 2.586, "c": 7.098}, "sites": [["Ni", "2g", 0, 0, 0.2523], ["Ru", "1c", 0.5, 0.5, 0], ["Zn", "1d", 0.5, 0.5, 0.5]], "relaxed_in": "r²SCAN", "before_relaxation": {"source": "a calculated one from the Alexandria database", "space_group": "P4/mmm", "cell": {"a": 2.626, "c": 7.145}, "sites": [["Ni", "2g", 0, 0, 0.2506], ["Ru", "1c", 0.5, 0.5, 0], ["Zn", "1d", 0.5, 0.5, 0.5]]}}, "values": {"formation_energy_eV_per_atom": -0.035, "energy_above_hull_meV_per_atom": 92, "cohesive_energy_eV_per_atom": 4.3, "band_gap_eV": 0.0, "states_at_fermi_level_per_eV_per_atom": 0.68, "unenhanced_sommerfeld_coefficient_mJ_per_K2_per_mol_of_atoms": 1.6, "density_g_per_cm3": 9.93, "volume_Å3_per_atom": 11.87, "magnetic_order": "antiferromagnetic", "kind_of_order_is_decided_in_this_method": false, "net_moment_μB_per_formula_unit": 0.0, "dimensions_of_bonding": 3, "is_polar": false, "nearest_neighbours_Å": {"Ni–Zn": 2.54, "Ni–Ru": 2.56}, "neighbours": {"Ni": "4 Zn at 2.54 Å, 4 Ru at 2.56 Å and 4 Ni at 2.59 Å [cuboctahedron]", "Ru": "8 Ni at 2.56 Å and 4 Ru at 2.59 Å [cuboctahedron]", "Zn": "8 Ni at 2.54 Å and 4 Zn at 2.59 Å [cuboctahedron]"}, "shortest_distances_of_other_pairs_Å": {"Ru–Zn": 3.55}, "lowest_mixture_of_other_formulas": [{"formula": "NiZn", "space_group": "P4/mmm", "share_of_atoms": 0.5, "formation_energy_eV_per_atom": -0.254, "structure_is_from": "the Materials Project"}, {"formula": "Ni", "share_of_atoms": 0.25}, {"formula": "Ru", "share_of_atoms": 0.25}], "energy_above_that_mixture_meV_per_atom": 92}, "notes_on_the_results": {"notes": ["The formation energy is relative to ferromagnetic fcc Ni, hcp Ru and hcp Zn.", "The magnetic order is undecided, since the lowest states are too close to rank with confidence. DFT often gives a metal weak moments that the real one lacks, so this one's may not be real."]}, "run_times": {"relaxation_and_ground_state": ["The learned potential PET-OMat, first guess at the structure, which DFT may not use (4 atoms): 8 s on 4 vCPUs (Intel Xeon).", "r²SCAN single point, 19 runs: from 6 s (4 atoms, 726 k-points, light settings) to 28 s (8 atoms, 400 k-points, spin-polarised, light settings) on 4 vCPUs (Intel Xeon), summing to 4.5 min.", "r²SCAN single point (8 atoms, 2,166 k-points, spin-polarised): 8 s on 16 vCPUs (AMD EPYC).", "r²SCAN relaxation, 4 runs (4 atoms, 768 k-points, spin-polarised): from 14 s to 33 s (both of those: 5 steps) on 4 vCPUs (Intel Xeon), summing to 93 s.", "r²SCAN relaxation, 3 runs (5 steps): from 17 s (8 atoms, 2,166 k-points, spin-polarised) to 30 s (4 atoms, 4,332 k-points) on 16 vCPUs, summing to 68 s.", "r²SCAN single point with band energies (8 atoms, 2,166 k-points, bands at 238 k-points, spin-polarised): 15 s on 16 vCPUs (AMD EPYC).", "Together these used 49 vCPU-minutes."]}}